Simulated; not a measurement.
{"formula": "CuPtF6", "space_group": "P-1", "property": "surface energy and band edges", "of": {"face": "(1 0 0)", "terminations": ["F, with F (out of CuF2) at 0.38 Å and F at 1.39 Å beneath it as cut", "F, with CuF (out of CuF2) at 0.36 Å and F at 1.39 Å beneath it as cut"]}, "method": {"name": "r²SCAN on a slab", "program": "dft"}, "notes": ["The cut isn't flat, but goes round some atoms.", "The cut breaks 10.9 Cu–F (1.89 to 2.15 Å) bonds per nm², for the two new faces together.", "The slab's two sides differ, so its energy and stress are their means, and any pair of numbers is in the order of the terminations.", "The slab is bare and stoichiometric. A learned potential (PET-OMat) chose its cut.", "The values leave out spin–orbit coupling.", "The remaining notes are on the crystal's structure and ground state.", "r²SCAN can choose the wrong magnetic order, or give one to a crystal that really has none."], "caution": "Some of these results are doubtful; see the notes after them.", "values": {"mean_surface_energy_J_per_m2": null, "ionisation_energy_eV": null, "electron_affinity_eV": null}, "structure": {"cell": {"a": 4.939, "b": 4.906, "c": 9.615, "alpha": 75.77, "beta": 75.9, "gamma": 60.15}, "sites": [["Cu", "1a", 0, 0, 0], ["Cu", "1h", 0.5, 0.5, 0.5], ["Pt", "2i", 0.2173, 0.2725, 0.2502], ["F", "2i", 0.053, 0.357, 0.8754], ["F", "2i", 0.1521, 0.7593, 0.6253], ["F", "2i", 0.1944, 0.5432, 0.3732], ["F", "2i", 0.2517, -0.0118, 0.1264], ["F", "2i", 0.4204, 0.7032, 0.8703], ["F", "2i", 0.4905, 0.9057, 0.3727]], "relaxed_in": "r²SCAN", "starting_structure": "a measured one from the Crystallography Open Database", "slab": {"atoms": 80, "thickness_A": 21.2, "surface_cell": {"a": 4.91, "b": 9.62, "gamma": 75.8}}}, "ground_state": {"method": "r²SCAN", "program": "dft", "energy_above_hull_meV_per_atom": 0, "magnetic_order": "ferromagnetic", "kind_of_order_is_decided_in_this_method": false}, "notes_on_the_results": {"notes": ["As cut, the slab has an electric field inside, from a polar cut or from charge that passes between its sides, and it wasn't relaxed. Another termination of this face needn't have one. Such a field tilts a slab's levels, and makes its energy depend on its thickness. So its figures are unreliable, and none is given as a value.", "The remaining notes are on the crystal's structure and ground state.", "The magnetic order is undecided, since the lowest states are too close to rank with confidence.", "Without a U, the gap in r²SCAN of a compound with moments on an open d shell can be several times too narrow."], "on_the_method": {"known_error": "None applies, since it gives no value."}}, "run_times": {"this_property": ["The learned potential PET-OMat, first guess at the structure, which DFT may not use (16 atoms): 16 s on 4 vCPUs (Intel Xeon).", "The learned potential PET-OMat, screening and relaxations of candidate slabs, 4 runs: from 80 s (at most 96 atoms, 1 face) to 9.0 min (at most 96 atoms, 13 faces) on 16 vCPUs (Intel Xeon), summing to 19 min.", "r²SCAN relaxation in a fixed cell, 9 runs (spin-polarised, cell with vacuum): from 79 s (48 atoms, 15 k-points, 6 steps) to 23 min (160 atoms, 16 k-points, 10 steps) on 16 vCPUs (AMD EPYC), summing to 52 min.", "r²SCAN single point, 16 runs (spin-polarised): from 18 s (16 atoms, 144 k-points) to 23 min (160 atoms, 36 k-points, cell with vacuum) on 16 vCPUs (AMD EPYC), summing to 74 min.", "r²SCAN single point with band energies, 5 runs (spin-polarised): from 11 s (16 atoms, 60 k-points, bands at 1 k-point) to 27 min (160 atoms, 36 k-points, bands at 14 k-points, cell with vacuum) on 16 vCPUs (AMD EPYC), summing to 39 min.", "HSE06 single point with band energies (16 atoms, 60 k-points, bands at 9 k-points, spin-polarised): 63 s on 16 vCPUs (AMD EPYC).", "HSE06 single point, 2 runs (48 atoms, 10 k-points, spin-polarised, cell with vacuum): 6.0 to 6.5 min each on 16 vCPUs (AMD EPYC).", "HSE06 single point (96 atoms, 9 k-points, spin-polarised, cell with vacuum): 15 min on 32 vCPUs (AMD EPYC).", "Together these used 61 vCPU-hours.", "These runs were for 4 cuts of its faces together."]}}